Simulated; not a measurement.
{"formula": "Ca3Co4As4", "space_group": "I-43m", "property": "Bader charges", "method": {"name": "r²SCAN, with Bader's analysis of the density", "program": "our DFT code", "known_error": "In our tests on over 100 crystals, our DFT code's and VASP's mean charges of an element differed by 0.01 e in the median, and by about 0.3 e at most, in perchlorates, where our DFT code's match a calculation with all the electrons."}, "notes": ["A Bader charge is not an oxidation state: in a salt it's usually smaller, and in an alloy it also counts how the atoms share the space.", "Our own script averages the atoms' charges, and gives any maximum of the density on a bond between two like atoms of a non-metal or metalloid to those atoms.", "Electrons between the atoms, as in an electride, count as an atom's unless the density has a maximum there.", "The remaining notes are on the crystal's structure and ground state.", "r²SCAN puts the magnetic metals Cr, Fe and Co too low in energy beside many of their compounds, so one that has been made can seem unstable, most of all where that element is among its competing phases.", "r²SCAN can give a metal moments that are too large, or that the real one lacks, and can choose the wrong order."], "structure": {"cell": {"a": 7.257}, "sites": [["Ca", "6b", 0, 0.5, 0.5], ["Co", "8c", 0.1293, 0.1293, 0.1293], ["As", "8c", 0.312, 0.312, 0.312]], "relaxed_in": "r²SCAN", "starting_structure": "a calculated one from the Alexandria database"}, "values": {"mean_charges_e": {"Ca": 1.37, "Co": -0.04, "As": -0.99}, "mean_basin_volumes_Å3": {"Ca": 13.7, "Co": 13.1, "As": 24.4}}, "ground_state": {"method": "r²SCAN", "program": "our DFT code", "energy_above_hull_meV_per_atom": 77, "magnetic_order": "antiferromagnetic"}, "run_times": {"this_property": ["Our DFT code, r²SCAN single point with Bader charges (22 atoms, 256 k-points, spin-polarised): 51 s on 16 vCPUs (AMD EPYC)."]}}